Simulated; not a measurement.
{"formula": "WTe2", "space_group": "P6_3/mmc", "property": "vacancy", "of": {"defect": "Te vacancy", "charge": 0}, "method": {"name": "r²SCAN+rVV10 supercell, relaxed in a fixed cell", "program": "dft", "known_error": "In 25 pure metals the vacancy's energy was 0.3 eV from the measured one on average and up to 1.1 eV off, and five vacancies other than O's in compounds with a gap were 0.2 to 1.1 eV too low; no alloy or metallic compound was checked, and of magnetic compounds only two oxides, whose O vacancies were 0.3 and 0.9 eV too high."}, "notes": ["It is in a supercell of 72 atoms that repeats every 12.3 Å.", "In the compound the chemical potential of Te is at most its element's, and wherever it is lower, the vacancy costs less by as much.", "Only the neutral defect was calculated, though in a crystal with a gap a charged one may cost less.", "The values leave out spin–orbit coupling.", "The remaining notes are on the crystal's structure and ground state.", "A real form can lie above another if it is made at high pressure or temperature. DFT can also misrank two forms, as r²SCAN puts rutile above anatase, and hcp Co above bcc.", "Without spin–orbit coupling, a narrow gap in r²SCAN+rVV10 of a compound of Sb, Te, Hg or Tl can be too wide as well as too narrow.", "With spin–orbit coupling a gap in r²SCAN+rVV10 is usually too narrow, so it needn't be nearer the real one than the gap without."], "caution": "The crystal's structure or ground state is in some doubt; see the notes after the results.", "structure": {"cell": {"a": 3.539, "c": 14.212}, "sites": [["W", "2c", "1/3", "2/3", 0.25], ["Te", "4f", "1/3", "2/3", 0.6234]], "relaxed_in": "r²SCAN+rVV10", "starting_structure": "a calculated one from the Materials Project"}, "values": {"formation_energy_with_its_atom_put_in_its_element_eV": 2.78, "the_same_with_no_atom_moved_eV": 3.32, "element_as": "trigonal Te (space group P3_121)", "change_of_net_moment_muB": 0.0}, "ground_state": {"method": "r²SCAN+rVV10", "program": "dft", "energy_above_hull_meV_per_atom": 30, "magnetic_order": "none"}, "notes_on_the_results": {"notes": ["Relaxing moves the nearest atoms: 3 W by 0.16 Å inwards on average. The distances that shorten by 0.4 Å or more, to under 3.6 Å, are 3 W–W from 3.54 to 3.07 Å.", "The crystal's gap in r²SCAN+rVV10 is 0.97 eV, and the vacancy leaves no level deep in it, and no free electrons or holes. Its filled levels lie in the valence band or near it, so any electrons that it frees lie that low, which doesn't rule out a deep donor.", "A learned potential (PET-OMat) gave DFT its first guess, and found no other low minimum by pushing the atoms around this vacancy.", "The remaining notes are on the crystal's structure and ground state.", "The crystal lies 30 meV per atom above another structure of this formula, one from the Materials Project in space group Pmn2_1."]}, "run_times": {"this_property": ["The learned potential PET-OMat, relaxations of a supercell with a vacancy (71 atoms, 1 defect position): 26 s on 16 vCPUs (Intel Xeon).", "r²SCAN+rVV10 relaxation in a fixed cell, 2 runs (2×2×2 k-mesh): 44 s (71 atoms, 4 steps) and 60 s (72 atoms, 5 steps) on 16 vCPUs (AMD EPYC).", "r²SCAN+rVV10 single point, 4 runs (71 atoms): from 31 s (2×2×2 k-mesh) to 77 s (18 k-points) on 16 vCPUs (AMD EPYC), summing to 4.3 min.", "r²SCAN+rVV10 single point, 2 runs (6 atoms): 6 s (96 k-points) and 7 s (216 k-points) on 4 vCPUs (AMD EPYC).", "Together these used 1.7 vCPU-hours.", "Its runs, timed or not, include those on the perfect crystal, but not any shared ones behind its element's energy."]}}